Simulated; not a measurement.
{"formula": "K3Sb", "space_group": "Fm-3m", "property": "point defect", "of": {"defect": "interstitial H"}, "method": {"name": "r²SCAN+rVV10 supercell at one k-point, searched from several starting structures in PBEsol, corrected for its size, and set against HSE06's band edges", "program": "VASP 6.6.1, with our DFT code for the band edges and the permittivity, and pydefect 0.10.1 for the correction"}, "notes": ["Charges from +1 to −1 were calculated, in a supercell of 48 atoms whose images lie 11.9 Å apart. There, at one mean-value k-point, away from Γ, VASP relaxed ten defect structures with PBEsol, and then, with r²SCAN+rVV10, the best at each charge that the defect held. A relaxation stops, often at its first step in the second functional, once it is predicted to gain under 4 meV more in the first or 8 meV in the second, and that gain is counted. One that runs out of steps may have up to 50 meV left. The size correction (after Kumagai and Oba) uses a static permittivity of 14.3.", "H₂ is taken as no richer than at 1000 K and 1 bar, and all else is at 0 K.", "Only its likeliest places were calculated, so a lower one may have been missed. Only the nearest neighbours are listed, so longer bonds may be left out.", "The remaining notes are on the crystal's structure and ground state.", "The gap in r²SCAN+rVV10 is typically 20 to 30% too narrow, by our tests.", "With spin–orbit coupling a gap in r²SCAN+rVV10 is usually too narrow, so it needn't be nearer the real one than the gap without."], "caution": "Some of these results are doubtful; see the notes after them.", "values": {"host_band_gap_eV": 1.47, "stable_charges": null, "transition_levels": [{"charges": "+1/0", "above_valence_band_eV": null, "below_conduction_band_eV": null}, {"charges": "0/-1", "above_valence_band_eV": null, "below_conduction_band_eV": null}], "formation_energy_with_fermi_level_at_valence_band_top_eV": {"+1": 0.32, "0": null, "-1": 2.34}, "formation_energy_with_fermi_level_in_mid_gap_eV": null, "growth_for_these_energies": {"favours_the_defect": "most", "chemical_potentials_from_elements_at_0_K_eV": {"H": -0.71}, "in_equilibrium_with": ["H₂ gas at 1000 K and 1 bar"]}, "unpaired_electrons": {"+1": 0, "0": 1, "-1": 0}}, "structure": {"cell": {"a": 8.382}, "sites": [["K", "4a", 0, 0, 0], ["K", "8c", 0.25, 0.25, 0.25], ["Sb", "4b", 0.5, 0.5, 0.5]], "relaxed_in": "r²SCAN+rVV10", "starting_structure": "a measured one from the Crystallography Open Database"}, "ground_state": {"method": "r²SCAN+rVV10", "program": "our DFT code", "energy_above_hull_meV_per_atom": 0, "magnetic_order": "none"}, "notes_on_the_results": {"notes": ["Aligned by the mean electrostatic potential, HSE06's valence-band top lies 0.19 eV below r²SCAN+rVV10's, and its conduction-band bottom 0.11 eV below r²SCAN+rVV10's, whose gap is 1.39 eV with the supercell's settings. These values leave out spin–orbit coupling, which narrows the ground state's gap by 0.13 eV. Unless it is said below, a deep level stays put while those edges move, so its depth changes by that edge's shift.", "The charges' crossing (+1/−1) lies 1.01 eV above the valence-band top.", "At a charge of +1, it has 1 Sb at 1.77 Å. At a charge of −1, it has 5 K at 2.32 to 2.69 Å, and one K atom has moved 1.2 Å away from it. At a charge of 0 the defect has the localised electron. 34% of its orbital is on one Sb, with 13% on one H and 17% in all on two K, up to 4.8 Å away. The Sb's bond to H, of 1.77 Å, lengthens by 0.35 Å, and its 10 bonds to K, of 3.60 to 4.13 Å, change by between −0.14 and +0.03 Å.", "The following capture's numbers are only for information, and aren't settled, since the energy of one of its two charges isn't. At a charge of 0 the defect can capture a hole from the valence-band top, which frees 0.70 eV. The atoms then move, by 3.5 amu^½ Å in mass-weighted distance, and give 0.68 eV to phonons, so the emission peaks at 0.03 eV. Of that relaxation, 0.14 eV is the correction for the cell's size, mostly for the ions' polarisation beyond it. The motion and its forces are only those within the cell. By the forces that set off that motion, the phonons' mean energy is 99 meV, and so the Huang–Rhys factor is 6.8. That makes the band 0.61 eV wide at half its height in the cold, and 0.62 eV at 300 K. The two states' parabolas cross 0.00 eV up, which is the classical barrier to capture without light. Any error in HSE06's gap passes into these energies.", "At a charge of 0 the electron is loosely trapped. In our tests such ones came out up to 1.1 eV deeper than in HSE06, so that charge's energy and levels aren't settled. That charge may be the lowest in mid-gap, so the energy there isn't settled.", "These numbers aren't settled, and are only for information. The charges that came out stable are +1, 0 and −1. With the Fermi level at the valence-band top, the formation energy came out at 1.03 eV at a charge of 0. A localised carrier's energy is from an orbital of the distorted cell without it, and moves with its band edge from r²SCAN to HSE06. Counted from the valence-band top, the runs put the level (+1/0) at 0.70 eV and the level (0/−1) at 1.31 eV. In mid-gap the formation energy came out at 1.03 eV.", "Another form of this crystal is 1 meV per atom lower, so this one may be unstable to a distortion that this supercell can't hold."], "on_the_method": {"known_error": "This sort of defect wasn't checked systematically, but donors' levels deeper than 0.1 eV were 0.4 eV from measured ones on average, and anion vacancies' 0.6 eV; formation energies were 0.5 eV off for Schottky and Frenkel pairs, nearly all in halides, and a like calculation of neutral oxygen vacancies was 0.8 eV off."}}, "run_times": {"this_property": ["Our DFT code, r²SCAN single point, 2 runs (4 atoms): 6 s (4×4×4 k-mesh) and 6 s (7×7×7 k-mesh) on 4 vCPUs (AMD EPYC).", "Our DFT code, r²SCAN single point with band energies, 2 runs (4 atoms, 4×4×4 k-mesh): 5 s (bands at 2 k-points) and 7 s (bands at 32 k-points) on 4 vCPUs (AMD EPYC).", "Our DFT code, HSE06 single point (4 atoms, 5×5×5 k-mesh): 11 s on 16 vCPUs (AMD EPYC).", "Our DFT code, r²SCAN single point with band energies (4 atoms, 5×5×5 k-mesh, bands at 4 k-points): 5 s on 4 vCPUs (AMD EPYC).", "Our DFT code, r²SCAN DFPT Γ-point phonons, permittivity and Born charges with their ground state (4 atoms, 6×6×6 k-mesh, further k-points of its own for the field's response): 28 s on 4 vCPUs (AMD EPYC).", "pydefect, finite-size charge corrections, 14 runs: 2 to 3 s each on 4 vCPUs, summing to 29 s.", "Its runs, timed or not, include those on the perfect crystal, and any on an element, but not those behind its hull of competing phases."]}}